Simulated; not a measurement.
{"material": "amorphous La₀.₇Hf₀.₃O₁.₄₁N₀.₁₆ on 4H-SiC", "family": "amorphous insulators on GaN and silicon carbide", "design": {"channel": "4H-SiC", "host": "La", "guest": "Hf", "share": 0.3, "nitrogen": 0.1}, "what": "one periodic stack of amorphous La₀.₇Hf₀.₃O₁.₄₁N₀.₁₆ and 4H-SiC(0001), with two interfaces", "formula": "Hf10La24C120H24N6O59Si120", "method": "Quenched from the melt with the learned potential PET-MAD, and partly relaxed in r²SCAN with the channel's inner planes held. The barriers use this stack's line-up, HSE06 edges for the channel, and dielectric-dependent PBE0 edges for the vibrating glass. The channel is two mirrored halves, whose backs are capped with hydrogen and face each other across a gap.", "check_against_measurements": {"summary": "Barriers for holes were compared with 18 photoemission values from three groups, mostly of simple oxides on GaN. A change of insulator within one group's values was 0.63 eV off, against 1.03 eV for predicting no change, but among the metal oxides alone it was hardly better than predicting no change. Barriers for electrons failed the same check (1.6 eV off, no better than no change), and oxynitrides, the interface's own dipole and the other properties are unchecked.", "properties": {"barrier for holes": {"bar": "missed, with an error in a change of 0.63 eV, where 0.5 was allowed and predicting no change gives 1.03", "least_change_taken_as_resolved": "0.65 eV"}}, "failed": {"barrier for electrons": "an error in a change of 1.63 eV, against a bar of 0.50 and 1.60 for predicting no change"}}, "known_limit": "Against 12 measured cases on GaN and SiC, ten of this method's conduction edges were within about 0.8 eV, as often high as low. MgO's was about 3 eV too low, and that of an oxide of Al and Ti 1.5 eV too high. So a change in the barrier for electrons between insulators was no better than predicting none.", "caveats": ["By our own rule, a cell is partly crystallised if its cations' strongest Bragg peak is over half a perfect crystal's. Glassy ones have 0.15 to 0.4 of it, and some lie between.", "The hybrid's gaps of these glasses can miss those of real films by about 2 eV either way. Silica's is 9.9 eV against a measured 8.9 (Afanas'ev and Stesmans, 2000), and MgO's barriers on GaN are 2.3 eV for holes and 0.1 for electrons, against a measured 1.2 and 2.8 (Supardan and colleagues, 2019)."], "quench_ps": 13.8, "partly_crystallised": false, "strongest_bragg_peak_of_the_cations": 0.402, "barriers_ev": {"electrons": 0.712, "holes": 0.756}, "r2scan_gap_at_one_k_point_ev": 1.159, "largest_force_left_ev_angstrom": 0.176, "structure_from_learned_potential": {"lattice_angstrom": [[9.228, 5.328, 0.0], [-9.228, 5.328, 0.0], [0.0, 0.0, 45.915]], "sites_fractional": [["Si", 0.0027, 0.4995, 0.5987], ["Si", 0.1688, 0.836, 0.5981], ["Si", 0.9982, 0.995, 0.5912], ["Si", 0.1663, 0.3312, 0.5978], ["Si", 0.3352, 0.6677, 0.5991], ["Si", 0.331, 0.1632, 0.5979], ["Si", 0.5027, 0.4969, 0.5985], ["Si", 0.6672, 0.8275, 0.5977], ["Si", 0.501, 0.0017, 0.5979], ["Si", 0.673, 0.3313, 0.5979], ["Si", 0.8361, 0.6637, 0.5964], ["Si", 0.8364, 0.1591, 0.5969], ["C", 0.1686, 0.6672, 0.5845], ["C", 0.334, 0.0, 0.5833], ["C", 0.1669, 0.1659, 0.5826], ["C", 0.3351, 0.4991, 0.5848], ["C", 0.5019, 0.8329, 0.5844], ["C", 0.5016, 0.3299, 0.5845], ["C", 0.6673, 0.6628, 0.5832], ["C", 0.8302, 0.9931, 0.5819], ["C", 0.6705, 0.1645, 0.5835], ["C", 0.8366, 0.498, 0.5833], ["C", 0.0014, 0.8297, 0.5821], ["C", 0.0006, 0.3315, 0.5838], ["Si", 0.1671, 0.6668, 0.5429], ["Si", 0.3336, 0.0, 0.5424], ["Si", 0.1669, 0.1668, 0.5416], ["Si", 0.3337, 0.5002, 0.543], ["Si", 0.5, 0.8331, 0.5428], ["Si", 0.5004, 0.3328, 0.5428], ["Si", 0.6662, 0.6657, 0.5423], ["Si", 0.8322, 0.9986, 0.5412], ["Si", 0.6673, 0.1664, 0.5424], ["Si", 0.8339, 0.4993, 0.5423], ["Si", 0.0004, 0.8326, 0.5414], ["Si", 0.0, 0.3336, 0.5425], ["C", 0.1667, 0.5, 0.5284], ["C", 0.3333, 0.8333, 0.5284], ["C", 0.1667, 1.0, 0.5284], ["C", 0.3333, 0.3333, 0.5284], ["C", 0.5, 0.6667, 0.5284], ["C", 0.5, 0.1667, 0.5284], ["C", 0.6667, 0.5, 0.5284], ["C", 0.8333, 0.8333, 0.5284], ["C", 0.6667, 1.0, 0.5284], ["C", 0.8333, 0.3333, 0.5284], ["C", 0.0, 0.6667, 0.5284], ["C", 0.0, 0.1667, 0.5284], ["Si", 0.1667, 0.5, 0.4872], ["Si", 0.3333, 0.8333, 0.4872], ["Si", 0.1667, 1.0, 0.4872], ["Si", 0.3333, 0.3333, 0.4872], ["Si", 0.5, 0.6667, 0.4872], ["Si", 0.5, 0.1667, 0.4872], ["Si", 0.6667, 0.5, 0.4872], ["Si", 0.8333, 0.8333, 0.4872], ["Si", 0.6667, 1.0, 0.4872], ["Si", 0.8333, 0.3333, 0.4872], ["Si", 0.0, 0.6667, 0.4872], ["Si", 0.0, 0.1667, 0.4872], ["C", 0.1667, 0.6667, 0.4734], ["C", 0.3333, 0.0, 0.4734], ["C", 0.1667, 0.1667, 0.4734], ["C", 0.3333, 0.5, 0.4734], ["C", 0.5, 0.8333, 0.4734], ["C", 0.5, 0.3333, 0.4734], ["C", 0.6667, 0.6667, 0.4734], ["C", 0.8333, 0.0, 0.4734], ["C", 0.6667, 0.1667, 0.4734], ["C", 0.8333, 0.5, 0.4734], ["C", 0.0, 0.8333, 0.4734], ["C", 0.0, 0.3333, 0.4734], ["Si", 0.1667, 0.6667, 0.4323], ["Si", 0.3333, 0.0, 0.4323], ["Si", 0.1667, 0.1667, 0.4323], ["Si", 0.3333, 0.5, 0.4323], ["Si", 0.5, 0.8333, 0.4323], ["Si", 0.5, 0.3333, 0.4323], ["Si", 0.6667, 0.6667, 0.4323], ["Si", 0.8333, 0.0, 0.4323], ["Si", 0.6667, 0.1667, 0.4323], ["Si", 0.8333, 0.5, 0.4323], ["Si", 0.0, 0.8333, 0.4323], ["Si", 0.0, 0.3333, 0.4323], ["C", 1.0, 0.5, 0.4187], ["C", 0.1667, 0.8333, 0.4187], ["C", 0.0, 0.0, 0.4187], ["C", 0.1667, 0.3333, 0.4187], ["C", 0.3333, 0.6667, 0.4187], ["C", 0.3333, 0.1667, 0.4187], ["C", 0.5, 0.5, 0.4187], ["C", 0.6667, 0.8333, 0.4187], ["C", 0.5, 1.0, 0.4187], ["C", 0.6667, 0.3333, 0.4187], ["C", 0.8333, 0.6667, 0.4187], ["C", 0.8333, 0.1667, 0.4187], ["Si", 1.0, 0.5, 0.3775], ["Si", 0.1667, 0.8333, 0.3775], ["Si", 0.0, 0.0, 0.3775], ["Si", 0.1667, 0.3333, 0.3775], ["Si", 0.3333, 0.6667, 0.3775], ["Si", 0.3333, 0.1667, 0.3775], ["Si", 0.5, 0.5, 0.3775], ["Si", 0.6667, 0.8333, 0.3775], ["Si", 0.5, 1.0, 0.3775], ["Si", 0.6667, 0.3333, 0.3775], ["Si", 0.8333, 0.6667, 0.3775], ["Si", 0.8333, 0.1667, 0.3775], ["C", 0.1667, 0.6667, 0.3638], ["C", 0.3333, 0.0, 0.3638], ["C", 0.1667, 0.1667, 0.3638], ["C", 0.3333, 0.5, 0.3638], ["C", 0.5, 0.8333, 0.3638], ["C", 0.5, 0.3333, 0.3638], ["C", 0.6667, 0.6667, 0.3638], ["C", 0.8333, 0.0, 0.3638], ["C", 0.6667, 0.1667, 0.3638], ["C", 0.8333, 0.5, 0.3638], ["C", 0.0, 0.8333, 0.3638], ["C", 0.0, 0.3333, 0.3638], ["H", 0.1667, 0.6667, 0.3405], ["H", 0.3333, 0.0, 0.3405], ["H", 0.1667, 0.1667, 0.3405], ["H", 0.3333, 0.5, 0.3405], ["H", 0.5, 0.8333, 0.3405], ["H", 0.5, 0.3333, 0.3405], ["H", 0.6667, 0.6667, 0.3405], ["H", 0.8333, 0.0, 0.3405], ["H", 0.6667, 0.1667, 0.3405], ["H", 0.8333, 0.5, 0.3405], ["H", 0.0, 0.8333, 0.3405], ["H", 0.0, 0.3333, 0.3405], ["Si", 0.0006, 0.5073, 0.0002], ["Si", 0.1643, 0.8424, 0.0015], ["Si", 0.0003, 0.0087, 0.9996], ["Si", 0.161, 0.3405, 0.9996], ["Si", 0.3342, 0.6699, 0.0042], ["Si", 0.3383, 0.173, 0.9992], ["Si", 0.4959, 0.5019, 0.9991], ["Si", 0.6686, 0.8389, 0.9986], ["Si", 0.4939, 0.9987, 0.9993], ["Si", 0.6666, 0.3429, 0.0], ["Si", 0.8342, 0.6738, 0.9979], ["Si", 0.8266, 0.1717, 0.9987], ["C", 0.1667, 0.6741, 0.0142], ["C", 0.3324, 0.0044, 0.0142], ["C", 0.169, 0.1746, 0.0126], ["C", 0.3304, 0.501, 0.0144], ["C", 0.5028, 0.8379, 0.014], ["C", 0.4996, 0.3393, 0.0142], ["C", 0.6654, 0.6698, 0.0123], ["C", 0.8321, 0.0061, 0.0133], ["C", 0.6606, 0.1694, 0.0131], ["C", 0.8351, 0.5082, 0.0133], ["C", 0.9973, 0.8393, 0.014], ["C", 0.9952, 0.3374, 0.0138], ["Si", 0.1669, 0.6677, 0.0553], ["Si", 0.3335, 0.0012, 0.0549], ["Si", 0.1673, 0.1682, 0.0542], ["Si", 0.3329, 0.4997, 0.0552], ["Si", 0.5008, 0.8341, 0.055], ["Si", 0.4998, 0.3343, 0.0547], ["Si", 0.6668, 0.6671, 0.054], ["Si", 0.833, 0.001, 0.0544], ["Si", 0.6655, 0.1669, 0.0543], ["Si", 0.8336, 0.5016, 0.0545], ["Si", 0.999, 0.8341, 0.0548], ["Si", 0.9987, 0.3335, 0.0547], ["C", 0.1667, 0.5, 0.0684], ["C", 0.3333, 0.8333, 0.0684], ["C", 0.1667, 1.0, 0.0684], ["C", 0.3333, 0.3333, 0.0684], ["C", 0.5, 0.6667, 0.0684], ["C", 0.5, 0.1667, 0.0684], ["C", 0.6667, 0.5, 0.0684], ["C", 0.8333, 0.8333, 0.0684], ["C", 0.6667, 1.0, 0.0684], ["C", 0.8333, 0.3333, 0.0684], ["C", 0.0, 0.6667, 0.0684], ["C", 0.0, 0.1667, 0.0684], ["Si", 0.1667, 0.5, 0.1097], ["Si", 0.3333, 0.8333, 0.1097], ["Si", 0.1667, 1.0, 0.1097], ["Si", 0.3333, 0.3333, 0.1097], ["Si", 0.5, 0.6667, 0.1097], ["Si", 0.5, 0.1667, 0.1097], ["Si", 0.6667, 0.5, 0.1097], ["Si", 0.8333, 0.8333, 0.1097], ["Si", 0.6667, 1.0, 0.1097], ["Si", 0.8333, 0.3333, 0.1097], ["Si", 0.0, 0.6667, 0.1097], ["Si", 0.0, 0.1667, 0.1097], ["C", 0.1667, 0.6667, 0.1234], ["C", 0.3333, 0.0, 0.1234], ["C", 0.1667, 0.1667, 0.1234], ["C", 0.3333, 0.5, 0.1234], ["C", 0.5, 0.8333, 0.1234], ["C", 0.5, 0.3333, 0.1234], ["C", 0.6667, 0.6667, 0.1234], ["C", 0.8333, 0.0, 0.1234], ["C", 0.6667, 0.1667, 0.1234], ["C", 0.8333, 0.5, 0.1234], ["C", 0.0, 0.8333, 0.1234], ["C", 0.0, 0.3333, 0.1234], ["Si", 0.1667, 0.6667, 0.1645], ["Si", 0.3333, 0.0, 0.1645], ["Si", 0.1667, 0.1667, 0.1645], ["Si", 0.3333, 0.5, 0.1645], ["Si", 0.5, 0.8333, 0.1645], ["Si", 0.5, 0.3333, 0.1645], ["Si", 0.6667, 0.6667, 0.1645], ["Si", 0.8333, 0.0, 0.1645], ["Si", 0.6667, 0.1667, 0.1645], ["Si", 0.8333, 0.5, 0.1645], ["Si", 0.0, 0.8333, 0.1645], ["Si", 0.0, 0.3333, 0.1645], ["C", 1.0, 0.5, 0.1781], ["C", 0.1667, 0.8333, 0.1781], ["C", 0.0, 0.0, 0.1781], ["C", 0.1667, 0.3333, 0.1781], ["C", 0.3333, 0.6667, 0.1781], ["C", 0.3333, 0.1667, 0.1781], ["C", 0.5, 0.5, 0.1781], ["C", 0.6667, 0.8333, 0.1781], ["C", 0.5, 1.0, 0.1781], ["C", 0.6667, 0.3333, 0.1781], ["C", 0.8333, 0.6667, 0.1781], ["C", 0.8333, 0.1667, 0.1781], ["Si", 1.0, 0.5, 0.2193], ["Si", 0.1667, 0.8333, 0.2193], ["Si", 0.0, 0.0, 0.2193], ["Si", 0.1667, 0.3333, 0.2193], ["Si", 0.3333, 0.6667, 0.2193], ["Si", 0.3333, 0.1667, 0.2193], ["Si", 0.5, 0.5, 0.2193], ["Si", 0.6667, 0.8333, 0.2193], ["Si", 0.5, 1.0, 0.2193], ["Si", 0.6667, 0.3333, 0.2193], ["Si", 0.8333, 0.6667, 0.2193], ["Si", 0.8333, 0.1667, 0.2193], ["C", 0.1667, 0.6667, 0.2331], ["C", 0.3333, 0.0, 0.2331], ["C", 0.1667, 0.1667, 0.2331], ["C", 0.3333, 0.5, 0.2331], ["C", 0.5, 0.8333, 0.2331], ["C", 0.5, 0.3333, 0.2331], ["C", 0.6667, 0.6667, 0.2331], ["C", 0.8333, 0.0, 0.2331], ["C", 0.6667, 0.1667, 0.2331], ["C", 0.8333, 0.5, 0.2331], ["C", 0.0, 0.8333, 0.2331], ["C", 0.0, 0.3333, 0.2331], ["H", 0.1667, 0.6667, 0.2564], ["H", 0.3333, 0.0, 0.2564], ["H", 0.1667, 0.1667, 0.2564], ["H", 0.3333, 0.5, 0.2564], ["H", 0.5, 0.8333, 0.2564], ["H", 0.5, 0.3333, 0.2564], ["H", 0.6667, 0.6667, 0.2564], ["H", 0.8333, 0.0, 0.2564], ["H", 0.6667, 0.1667, 0.2564], ["H", 0.8333, 0.5, 0.2564], ["H", 0.0, 0.8333, 0.2564], ["H", 0.0, 0.3333, 0.2564], ["O", 0.4491, 0.7492, 0.9142], ["O", 0.4764, 0.4982, 0.964], ["La", 0.5988, 0.6498, 0.9259], ["O", 0.5409, 0.6646, 0.6864], ["O", 0.3457, 0.9033, 0.7554], ["O", 0.8121, 0.1374, 0.7508], ["O", 0.1634, 0.0271, 0.9135], ["N", 0.309, 0.7329, 0.6983], ["O", 0.2586, 0.2627, 0.7767], ["La", 0.8555, 0.2854, 0.6662], ["O", 0.0065, 0.4989, 0.6343], ["O", 0.1598, 0.848, 0.633], ["O", 0.1458, 0.9927, 0.7007], ["O", 0.1612, 0.3179, 0.633], ["La", 0.8341, 0.8468, 0.8547], ["La", 0.2563, 0.8503, 0.8023], ["Hf", 0.2739, 0.4546, 0.791], ["O", 0.021, 0.523, 0.9649], ["O", 0.7687, 0.7415, 0.7445], ["N", 0.9876, 0.1969, 0.9118], ["O", 0.3681, 0.352, 0.6922], ["O", 0.8494, 0.396, 0.78], ["O", 0.8427, 0.8548, 0.9118], ["O", 0.33, 0.0976, 0.8208], ["N", 0.8199, 0.1765, 0.9614], ["La", 0.0407, 0.297, 0.8609], ["O", 0.6861, 0.3291, 0.6332], ["O", 0.2218, 0.6226, 0.7804], ["Hf", 0.9455, 0.5574, 0.8891], ["O", 0.0792, 0.7494, 0.9073], ["O", 0.3119, 0.1602, 0.6332], ["O", 0.4568, 0.1556, 0.8871], ["O", 0.3608, 0.8718, 0.8491], ["O", 0.0499, 0.2131, 0.6894], ["Hf", 0.6928, 0.6565, 0.6598], ["O", 0.8238, 0.3697, 0.9102], ["O", 0.1575, 0.8428, 0.9657], ["O", 0.9949, 0.997, 0.7503], ["La", 0.8775, 0.5536, 0.8185], ["La", 0.2485, 0.2603, 0.9304], ["La", 0.2162, 0.9843, 0.8689], ["La", 0.2013, 0.2068, 0.7259], ["O", 0.8176, 0.2162, 0.8402], ["La", 0.5719, 0.1287, 0.8465], ["O", 0.0524, 0.3038, 0.7991], ["O", 0.5888, 0.7067, 0.862], ["Hf", 0.9625, 0.8331, 0.7213], ["O", 0.0559, 0.0831, 0.8534], ["N", 0.004, 0.0156, 0.9624], ["O", 0.0108, 0.6802, 0.7275], ["Hf", 0.9726, 0.3499, 0.9357], ["O", 0.8694, 0.8204, 0.6831], ["O", 0.8445, 0.6692, 0.6315], ["O", 0.673, 0.8186, 0.6334], ["O", 0.3574, 0.1769, 0.9641], ["La", 0.0959, 0.6943, 0.6716], ["O", 0.4094, 0.4489, 0.8986], ["La", 0.015, 0.476, 0.7429], ["O", 0.6035, 0.1225, 0.7943], ["La", 0.5227, 0.873, 0.6679], ["La", 0.2619, 0.7157, 0.9421], ["O", 0.311, 0.5083, 0.7434], ["O", 0.8085, 0.6078, 0.8685], ["O", 0.1519, 0.3571, 0.9642], ["O", 0.4739, 0.9762, 0.9641], ["La", 0.559, 0.5316, 0.726], ["Hf", 0.8542, 0.0256, 0.9382], ["O", 0.6681, 0.3582, 0.9652], ["La", 0.2736, 0.4848, 0.6712], ["N", 0.8135, 0.9825, 0.8008], ["Hf", 0.8258, 0.1924, 0.7958], ["La", 0.0644, 0.0653, 0.6562], ["La", 0.5705, 0.0971, 0.7388], ["Hf", 0.0147, 0.8566, 0.9366], ["O", 0.6812, 0.5015, 0.6866], ["O", 0.3374, 0.6731, 0.6349], ["O", 0.8481, 0.1345, 0.6316], ["La", 0.5052, 0.4646, 0.8528], ["O", 0.4999, 0.278, 0.7383], ["O", 0.0289, 0.4652, 0.6943], ["O", 0.6239, 0.1317, 0.6902], ["O", 0.4826, 0.502, 0.798], ["O", 0.1242, 0.5192, 0.9072], ["Hf", 0.359, 0.73, 0.7396], ["La", 0.4884, 0.2854, 0.7883], ["O", 0.4989, 0.0107, 0.6329], ["O", 0.5156, 0.4998, 0.6343], ["La", 0.0768, 0.0619, 0.8023], ["O", 0.6354, 0.368, 0.8312], ["N", 0.0256, 0.8163, 0.8212], ["La", 0.5022, 0.2607, 0.6671], ["O", 0.5721, 0.8522, 0.7418], ["O", 0.8448, 0.691, 0.9623], ["Hf", 0.7776, 0.931, 0.7588], ["O", 0.2783, 0.4656, 0.8373], ["La", 0.5703, 0.1811, 0.934], ["O", 0.0272, 0.5324, 0.8529], ["O", 0.6732, 0.847, 0.9629], ["La", 0.3478, 0.6682, 0.8695]]}, "structure_after_r2scan": {"lattice_angstrom": [[9.228, 5.328, 0.0], [-9.228, 5.328, 0.0], [0.0, 0.0, 45.915]], "sites_fractional": [["Si", 0.0006, 0.498, 0.5985], ["Si", 0.1678, 0.8352, 0.5979], ["Si", 0.998, 0.9956, 0.5859], ["Si", 0.1623, 0.3293, 0.5982], ["Si", 0.3339, 0.6665, 0.5991], ["Si", 0.3331, 0.1624, 0.598], ["Si", 0.5008, 0.4949, 0.598], ["Si", 0.6677, 0.8238, 0.5975], ["Si", 0.4993, 0.9995, 0.5983], ["Si", 0.6709, 0.3293, 0.5978], ["Si", 0.8335, 0.6607, 0.5954], ["Si", 0.8317, 0.1579, 0.5963], ["C", 0.1673, 0.6665, 0.5845], ["C", 0.3333, 0.9983, 0.5833], ["C", 0.1665, 0.1647, 0.5831], ["C", 0.3325, 0.497, 0.585], ["C", 0.5023, 0.8316, 0.5848], ["C", 0.5005, 0.329, 0.5842], ["C", 0.6658, 0.6602, 0.5826], ["C", 0.8298, 0.9922, 0.5816], ["C", 0.667, 0.1622, 0.5832], ["C", 0.8351, 0.4961, 0.583], ["C", 0.0002, 0.8297, 0.582], ["C", 0.9981, 0.3297, 0.5837], ["Si", 0.1673, 0.6668, 0.543], ["Si", 0.3341, 0.9997, 0.5425], ["Si", 0.1678, 0.1676, 0.5412], ["Si", 0.333, 0.5, 0.5431], ["Si", 0.5, 0.8327, 0.5431], ["Si", 0.5006, 0.3324, 0.5428], ["Si", 0.6653, 0.6647, 0.5421], ["Si", 0.8312, 0.9984, 0.5406], ["Si", 0.6665, 0.1663, 0.5425], ["Si", 0.8332, 0.4984, 0.5423], ["Si", 0.0001, 0.8318, 0.5407], ["Si", 0.9996, 0.3337, 0.5426], ["C", 0.1667, 0.5, 0.5284], ["C", 0.3333, 0.8333, 0.5284], ["C", 0.1667, 1.0, 0.5284], ["C", 0.3333, 0.3333, 0.5284], ["C", 0.5, 0.6667, 0.5284], ["C", 0.5, 0.1667, 0.5284], ["C", 0.6667, 0.5, 0.5284], ["C", 0.8333, 0.8333, 0.5284], ["C", 0.6667, 1.0, 0.5284], ["C", 0.8333, 0.3333, 0.5284], ["C", 0.0, 0.6667, 0.5284], ["C", 0.0, 0.1667, 0.5284], ["Si", 0.1667, 0.5, 0.4872], ["Si", 0.3333, 0.8333, 0.4872], ["Si", 0.1667, 1.0, 0.4872], ["Si", 0.3333, 0.3333, 0.4872], ["Si", 0.5, 0.6667, 0.4872], ["Si", 0.5, 0.1667, 0.4872], ["Si", 0.6667, 0.5, 0.4872], ["Si", 0.8333, 0.8333, 0.4872], ["Si", 0.6667, 1.0, 0.4872], ["Si", 0.8333, 0.3333, 0.4872], ["Si", 0.0, 0.6667, 0.4872], ["Si", 0.0, 0.1667, 0.4872], ["C", 0.1667, 0.6667, 0.4734], ["C", 0.3333, 0.0, 0.4734], ["C", 0.1667, 0.1667, 0.4734], ["C", 0.3333, 0.5, 0.4734], ["C", 0.5, 0.8333, 0.4734], ["C", 0.5, 0.3333, 0.4734], ["C", 0.6667, 0.6667, 0.4734], ["C", 0.8333, 0.0, 0.4734], ["C", 0.6667, 0.1667, 0.4734], ["C", 0.8333, 0.5, 0.4734], ["C", 0.0, 0.8333, 0.4734], ["C", 0.0, 0.3333, 0.4734], ["Si", 0.1667, 0.6667, 0.4323], ["Si", 0.3333, 0.0, 0.4323], ["Si", 0.1667, 0.1667, 0.4323], ["Si", 0.3333, 0.5, 0.4323], ["Si", 0.5, 0.8333, 0.4323], ["Si", 0.5, 0.3333, 0.4323], ["Si", 0.6667, 0.6667, 0.4323], ["Si", 0.8333, 0.0, 0.4323], ["Si", 0.6667, 0.1667, 0.4323], ["Si", 0.8333, 0.5, 0.4323], ["Si", 0.0, 0.8333, 0.4323], ["Si", 0.0, 0.3333, 0.4323], ["C", 1.0, 0.5, 0.4187], ["C", 0.1667, 0.8333, 0.4187], ["C", 0.0, 0.0, 0.4187], ["C", 0.1667, 0.3333, 0.4187], ["C", 0.3333, 0.6667, 0.4187], ["C", 0.3333, 0.1667, 0.4187], ["C", 0.5, 0.5, 0.4187], ["C", 0.6667, 0.8333, 0.4187], ["C", 0.5, 1.0, 0.4187], ["C", 0.6667, 0.3333, 0.4187], ["C", 0.8333, 0.6667, 0.4187], ["C", 0.8333, 0.1667, 0.4187], ["Si", 1.0, 0.5, 0.3775], ["Si", 0.1667, 0.8333, 0.3775], ["Si", 0.0, 0.0, 0.3775], ["Si", 0.1667, 0.3333, 0.3775], ["Si", 0.3333, 0.6667, 0.3775], ["Si", 0.3333, 0.1667, 0.3775], ["Si", 0.5, 0.5, 0.3775], ["Si", 0.6667, 0.8333, 0.3775], ["Si", 0.5, 1.0, 0.3775], ["Si", 0.6667, 0.3333, 0.3775], ["Si", 0.8333, 0.6667, 0.3775], ["Si", 0.8333, 0.1667, 0.3775], ["C", 0.1667, 0.6667, 0.3638], ["C", 0.3333, 0.0, 0.3638], ["C", 0.1667, 0.1667, 0.3638], ["C", 0.3333, 0.5, 0.3638], ["C", 0.5, 0.8333, 0.3638], ["C", 0.5, 0.3333, 0.3638], ["C", 0.6667, 0.6667, 0.3638], ["C", 0.8333, 0.0, 0.3638], ["C", 0.6667, 0.1667, 0.3638], ["C", 0.8333, 0.5, 0.3638], ["C", 0.0, 0.8333, 0.3638], ["C", 0.0, 0.3333, 0.3638], ["H", 0.1667, 0.6667, 0.3405], ["H", 0.3333, 0.0, 0.3405], ["H", 0.1667, 0.1667, 0.3405], ["H", 0.3333, 0.5, 0.3405], ["H", 0.5, 0.8333, 0.3405], ["H", 0.5, 0.3333, 0.3405], ["H", 0.6667, 0.6667, 0.3405], ["H", 0.8333, 0.0, 0.3405], ["H", 0.6667, 0.1667, 0.3405], ["H", 0.8333, 0.5, 0.3405], ["H", 0.0, 0.8333, 0.3405], ["H", 0.0, 0.3333, 0.3405], ["Si", 0.9993, 0.5027, 1.0], ["Si", 0.1653, 0.842, 0.0013], ["Si", 0.002, 0.0065, 0.9992], ["Si", 0.1605, 0.3376, 0.9994], ["Si", 0.3353, 0.6686, 0.0102], ["Si", 0.3398, 0.1717, 0.9992], ["Si", 0.498, 0.5008, 0.999], ["Si", 0.6707, 0.8363, 0.9984], ["Si", 0.4934, 0.9976, 0.9991], ["Si", 0.6673, 0.3416, 0.9997], ["Si", 0.8351, 0.6714, 0.9976], ["Si", 0.8265, 0.1686, 0.9981], ["C", 0.1679, 0.6719, 0.0137], ["C", 0.3327, 0.0027, 0.0143], ["C", 0.1701, 0.1735, 0.0124], ["C", 0.3308, 0.4996, 0.0143], ["C", 0.5032, 0.8359, 0.0136], ["C", 0.5008, 0.3384, 0.0141], ["C", 0.6664, 0.6682, 0.0122], ["C", 0.8329, 0.004, 0.013], ["C", 0.661, 0.1676, 0.0127], ["C", 0.8361, 0.5064, 0.0132], ["C", 0.9981, 0.8372, 0.0138], ["C", 0.9953, 0.3347, 0.0137], ["Si", 0.1659, 0.6673, 0.0559], ["Si", 0.3335, 0.0015, 0.0548], ["Si", 0.1671, 0.1677, 0.054], ["Si", 0.3329, 0.4985, 0.0558], ["Si", 0.502, 0.8348, 0.0557], ["Si", 0.5005, 0.3343, 0.0546], ["Si", 0.6676, 0.6668, 0.0539], ["Si", 0.8336, 0.0006, 0.0541], ["Si", 0.6654, 0.1669, 0.054], ["Si", 0.8333, 0.5008, 0.0543], ["Si", 0.9991, 0.8343, 0.0546], ["Si", 0.9979, 0.3322, 0.0545], ["C", 0.1667, 0.5, 0.0684], ["C", 0.3333, 0.8333, 0.0684], ["C", 0.1667, 1.0, 0.0684], ["C", 0.3333, 0.3333, 0.0684], ["C", 0.5, 0.6667, 0.0684], ["C", 0.5, 0.1667, 0.0684], ["C", 0.6667, 0.5, 0.0684], ["C", 0.8333, 0.8333, 0.0684], ["C", 0.6667, 1.0, 0.0684], ["C", 0.8333, 0.3333, 0.0684], ["C", 0.0, 0.6667, 0.0684], ["C", 0.0, 0.1667, 0.0684], ["Si", 0.1667, 0.5, 0.1097], ["Si", 0.3333, 0.8333, 0.1097], ["Si", 0.1667, 1.0, 0.1097], ["Si", 0.3333, 0.3333, 0.1097], ["Si", 0.5, 0.6667, 0.1097], ["Si", 0.5, 0.1667, 0.1097], ["Si", 0.6667, 0.5, 0.1097], ["Si", 0.8333, 0.8333, 0.1097], ["Si", 0.6667, 1.0, 0.1097], ["Si", 0.8333, 0.3333, 0.1097], ["Si", 0.0, 0.6667, 0.1097], ["Si", 0.0, 0.1667, 0.1097], ["C", 0.1667, 0.6667, 0.1234], ["C", 0.3333, 0.0, 0.1234], ["C", 0.1667, 0.1667, 0.1234], ["C", 0.3333, 0.5, 0.1234], ["C", 0.5, 0.8333, 0.1234], ["C", 0.5, 0.3333, 0.1234], ["C", 0.6667, 0.6667, 0.1234], ["C", 0.8333, 0.0, 0.1234], ["C", 0.6667, 0.1667, 0.1234], ["C", 0.8333, 0.5, 0.1234], ["C", 0.0, 0.8333, 0.1234], ["C", 0.0, 0.3333, 0.1234], ["Si", 0.1667, 0.6667, 0.1645], ["Si", 0.3333, 0.0, 0.1645], ["Si", 0.1667, 0.1667, 0.1645], ["Si", 0.3333, 0.5, 0.1645], ["Si", 0.5, 0.8333, 0.1645], ["Si", 0.5, 0.3333, 0.1645], ["Si", 0.6667, 0.6667, 0.1645], ["Si", 0.8333, 0.0, 0.1645], ["Si", 0.6667, 0.1667, 0.1645], ["Si", 0.8333, 0.5, 0.1645], ["Si", 0.0, 0.8333, 0.1645], ["Si", 0.0, 0.3333, 0.1645], ["C", 1.0, 0.5, 0.1781], ["C", 0.1667, 0.8333, 0.1781], ["C", 0.0, 0.0, 0.1781], ["C", 0.1667, 0.3333, 0.1781], ["C", 0.3333, 0.6667, 0.1781], ["C", 0.3333, 0.1667, 0.1781], ["C", 0.5, 0.5, 0.1781], ["C", 0.6667, 0.8333, 0.1781], ["C", 0.5, 1.0, 0.1781], ["C", 0.6667, 0.3333, 0.1781], ["C", 0.8333, 0.6667, 0.1781], ["C", 0.8333, 0.1667, 0.1781], ["Si", 1.0, 0.5, 0.2193], ["Si", 0.1667, 0.8333, 0.2193], ["Si", 0.0, 0.0, 0.2193], ["Si", 0.1667, 0.3333, 0.2193], ["Si", 0.3333, 0.6667, 0.2193], ["Si", 0.3333, 0.1667, 0.2193], ["Si", 0.5, 0.5, 0.2193], ["Si", 0.6667, 0.8333, 0.2193], ["Si", 0.5, 1.0, 0.2193], ["Si", 0.6667, 0.3333, 0.2193], ["Si", 0.8333, 0.6667, 0.2193], ["Si", 0.8333, 0.1667, 0.2193], ["C", 0.1667, 0.6667, 0.2331], ["C", 0.3333, 0.0, 0.2331], ["C", 0.1667, 0.1667, 0.2331], ["C", 0.3333, 0.5, 0.2331], ["C", 0.5, 0.8333, 0.2331], ["C", 0.5, 0.3333, 0.2331], ["C", 0.6667, 0.6667, 0.2331], ["C", 0.8333, 0.0, 0.2331], ["C", 0.6667, 0.1667, 0.2331], ["C", 0.8333, 0.5, 0.2331], ["C", 0.0, 0.8333, 0.2331], ["C", 0.0, 0.3333, 0.2331], ["H", 0.1667, 0.6667, 0.2564], ["H", 0.3333, 0.0, 0.2564], ["H", 0.1667, 0.1667, 0.2564], ["H", 0.3333, 0.5, 0.2564], ["H", 0.5, 0.8333, 0.2564], ["H", 0.5, 0.3333, 0.2564], ["H", 0.6667, 0.6667, 0.2564], ["H", 0.8333, 0.0, 0.2564], ["H", 0.6667, 0.1667, 0.2564], ["H", 0.8333, 0.5, 0.2564], ["H", 0.0, 0.8333, 0.2564], ["H", 0.0, 0.3333, 0.2564], ["O", 0.4476, 0.7361, 0.9158], ["O", 0.4744, 0.4969, 0.9641], ["La", 0.6048, 0.6449, 0.9261], ["O", 0.5501, 0.6496, 0.6866], ["O", 0.3709, 0.8938, 0.7554], ["O", 0.835, 0.109, 0.7523], ["O", 0.1718, 0.0213, 0.9135], ["N", 0.3458, 0.7475, 0.6976], ["O", 0.276, 0.2498, 0.7738], ["La", 0.8841, 0.2839, 0.666], ["O", 0.0058, 0.4965, 0.634], ["O", 0.1533, 0.8483, 0.6327], ["O", 0.1472, 0.9849, 0.6982], ["O", 0.1527, 0.3118, 0.6334], ["La", 0.8402, 0.8425, 0.8534], ["La", 0.2935, 0.8432, 0.8031], ["Hf", 0.2884, 0.4379, 0.7907], ["O", 0.0227, 0.518, 0.9648], ["O", 0.7822, 0.7141, 0.7436], ["N", 0.9915, 0.1907, 0.9118], ["O", 0.365, 0.3235, 0.694], ["O", 0.8764, 0.3746, 0.78], ["O", 0.8486, 0.851, 0.9119], ["O", 0.3534, 0.0924, 0.8215], ["N", 0.8208, 0.1713, 0.9608], ["La", 0.0591, 0.281, 0.8604], ["O", 0.6813, 0.3248, 0.6329], ["O", 0.2381, 0.6089, 0.7808], ["Hf", 0.9604, 0.5514, 0.8882], ["O", 0.0903, 0.7437, 0.9076], ["O", 0.3156, 0.1594, 0.6331], ["O", 0.4725, 0.1563, 0.887], ["O", 0.3882, 0.8679, 0.8515], ["O", 0.0131, 0.1597, 0.6865], ["Hf", 0.6966, 0.6375, 0.6599], ["O", 0.83, 0.3684, 0.9095], ["O", 0.1585, 0.8376, 0.9657], ["O", 0.0077, 0.9719, 0.7504], ["La", 0.9038, 0.5489, 0.8171], ["La", 0.2522, 0.2548, 0.931], ["La", 0.2343, 0.9771, 0.8694], ["La", 0.1697, 0.1953, 0.7243], ["O", 0.832, 0.1791, 0.8412], ["La", 0.5946, 0.1252, 0.8476], ["O", 0.0712, 0.2793, 0.801], ["O", 0.5996, 0.6925, 0.8646], ["Hf", 0.9708, 0.8157, 0.7192], ["O", 0.0731, 0.0658, 0.853], ["N", 0.0083, 0.0118, 0.962], ["O", 0.0303, 0.6696, 0.7216], ["Hf", 0.9753, 0.3443, 0.9356], ["O", 0.8714, 0.8044, 0.6822], ["O", 0.8465, 0.6679, 0.6302], ["O", 0.6821, 0.813, 0.6329], ["O", 0.3611, 0.1731, 0.9643], ["La", 0.1364, 0.6936, 0.6702], ["O", 0.4172, 0.4367, 0.8987], ["La", 0.039, 0.4791, 0.7426], ["O", 0.6244, 0.1064, 0.7952], ["La", 0.5539, 0.8812, 0.6669], ["La", 0.2604, 0.7076, 0.9425], ["O", 0.3116, 0.492, 0.7417], ["O", 0.8334, 0.6093, 0.8661], ["O", 0.1555, 0.3579, 0.9641], ["O", 0.4732, 0.9694, 0.9641], ["La", 0.5627, 0.5051, 0.7264], ["Hf", 0.8567, 0.0193, 0.9382], ["O", 0.6714, 0.3582, 0.9649], ["La", 0.3055, 0.4822, 0.6693], ["N", 0.83, 0.9534, 0.8026], ["Hf", 0.8456, 0.1705, 0.7966], ["La", 0.0599, 0.0308, 0.655], ["La", 0.6018, 0.0851, 0.7391], ["Hf", 0.02, 0.8521, 0.936], ["O", 0.6808, 0.48, 0.6854], ["O", 0.336, 0.6726, 0.6349], ["O", 0.8319, 0.1237, 0.6306], ["La", 0.5225, 0.4513, 0.8535], ["O", 0.5532, 0.2768, 0.7391], ["O", 0.0757, 0.4548, 0.6944], ["O", 0.6471, 0.1232, 0.6895], ["O", 0.4977, 0.4897, 0.796], ["O", 0.1328, 0.5143, 0.908], ["Hf", 0.3795, 0.721, 0.7389], ["La", 0.5071, 0.2725, 0.7878], ["O", 0.4933, 0.0048, 0.6335], ["O", 0.5118, 0.4989, 0.6338], ["La", 0.1027, 0.0435, 0.8016], ["O", 0.658, 0.3615, 0.8302], ["N", 0.0641, 0.8052, 0.8172], ["La", 0.5055, 0.2323, 0.668], ["O", 0.5898, 0.8304, 0.7435], ["O", 0.8455, 0.6874, 0.962], ["Hf", 0.7917, 0.9009, 0.7607], ["O", 0.2989, 0.4526, 0.8369], ["La", 0.5742, 0.1779, 0.9345], ["O", 0.0411, 0.5159, 0.8528], ["O", 0.6748, 0.8434, 0.9628], ["La", 0.3573, 0.6532, 0.8703]]}, "definitions": "The barrier for holes is the channel's valence edge less the insulator's, and that for electrons is the insulator's conduction edge less the channel's. By our own rule, the glass's valence edge passes over one filled level for every 20 anions, which in oxides usually puts it 0.2 to 0.7 eV under the highest, and with nitrogen can put it further. Its conduction edge passes over up to as many empty levels that are spread over fewer than ten atoms.", "run_times": ["r²SCAN and HSE06 on the channel's crystal (8 atoms): 8 s on 16 vCPUs (Intel Xeon).", "melt, quench and vibrations of the glass with PET-MAD, 6 runs (95 atoms): 1,809 to 1,897 s each on 4 vCPUs (AMD EPYC).", "r²SCAN relaxation of the glass in the DFT code, 6 runs (95 atoms): 233 to 1,600 s each on 16 vCPUs (AMD EPYC, Intel Xeon).", "levels of the glass in the DFT code, once with HSE06 and twice with dielectric-dependent PBE0, 6 runs (95 atoms): 340 to 609 s each on 16 vCPUs (AMD EPYC, Intel Xeon).", "melt and quench of the insulator on the channel with PET-MAD, 10 runs (267 atoms): 984 to 2,404 s each on 16 vCPUs (AMD EPYC).", "r²SCAN relaxation of the stack in the DFT code, 10 runs (363 atoms): 242 to 751 s each on 16 vCPUs (AMD EPYC, Intel Xeon)."]}